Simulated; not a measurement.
{"formula": "In2VO5", "space_group": "Cmcm", "property": "altermagnetism and spin splitting", "method": {"name": "r²SCAN+U (U = 1 eV on V)", "program": "dft", "known_error": "Its classing of a given order agreed with a second analysis for all 137 antiferromagnets in our tests, so it is as sure as the calculated order and structure."}, "notes": ["The remaining notes are on the crystal's structure and ground state.", "r²SCAN+U can choose the wrong magnetic order, or give one to a crystal that really has none.", "A U can give moments to a compound with one d electron that really has none, as it does the metal SrVO₃, and VO₂, whose ions really pair."], "structure": {"cell": {"a": 3.791, "b": 10.731, "c": 10.344}, "sites": [["In", "8f", 0, 0.1393, 0.0665], ["V", "4c", 0, 0.8334, 0.25], ["O", "4c", 0, 0.2854, 0.25], ["O", "8f", 0, 0.0492, 0.6211], ["O", "8f", 0, 0.2926, 0.5933]], "relaxed_in": "r²SCAN+U (U = 1 eV on V)", "starting_structure": "a calculated one from the Alexandria database"}, "values": {"is_altermagnet": false, "largest_spin_moment_within_a_sphere_μB": 0.79}, "ground_state": {"method": "r²SCAN+U", "program": "dft", "energy_above_hull_meV_per_atom": 92, "magnetic_order": "antiferromagnetic"}, "notes_on_the_results": {"notes": ["In the calculated order, spins are parallel out to 3.79 Å, and opposed in all of the V–V pairs at 5.69 Å and in none at 5.79 Å. The real crystal's pattern can be another.", "It isn't an altermagnet, since a translation takes one spin's atoms to the other's, which makes the two spins' bands the same at every k-point. None of the orders that were searched is one.", "The remaining notes are on the crystal's structure and ground state.", "Another structure of this formula, one from the Materials Project in space group Pna2_1, lies 92 meV per atom below the crystal."]}}